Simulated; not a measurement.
{"formula": "C7H3Cl2N", "space_group": "C2/m", "property": "orbital make-up of the electronic states", "method": {"name": "r²SCAN+rVV10, with Löwdin's projections of the states", "program": "our DFT code", "known_error": "In our tests on 61 crystals, our DFT code and VASP agreed within 0.05 eV on a centre and 1 point on a share nine times in ten, but another choice of orbitals often changes a share by 10 to 60% of itself, and typically moves a centre by 0.1 eV, or by 0.3 for an early metal's d and 0.7 for a metal's p."}, "notes": ["Our DFT code projects the states on free atoms' orbitals, made orthogonal by Löwdin's method, and our own script averages over energy, so counts and shares are approximate.", "A shell's centre is the mean energy of the middle 80% of its filled states, over all its element's atoms, and its marks are the means around their 10% and 90% points. Its count includes its share of the bonds, so a formally empty shell has one too.", "What a shell has below the lowest energy that is counted, as in the 2s bands of N, O and F, is left out, so its count can be short.", "Energies are from the valence-band top, and states are counted down to −12 eV. A shell may have gaps between its marks, so its centre is a mean and needn't be a level. Weight in a distant band can pull a mark far out, and the centre too.", "The shares of the highest filled and the lowest empty state are means over any states that are degenerate with them. Those within 0.3 eV can differ, since a flatter band nearby can outweigh that state.", "The rest of the states lies in shells that aren't named, such as most elements' outer s, or in no orbital, as between the atoms.", "The remaining notes are on the crystal's structure and ground state.", "In a crystal of molecules, the gap in r²SCAN+rVV10 was typically 35 to 45% narrower than by G₀W₀ in our tests."], "structure": {"cell": {"a": 17.845, "b": 20.435, "c": 3.731, "beta": 101.47}, "sites": [["C", "4g", 0, 0.1117, 0], ["C", "4g", 0, 0.2481, 0], ["C", "4g", 0, 0.3174, 0], ["C", "4i", 0.1771, 0, 0.5784], ["C", "4i", 0.2502, 0, 0.4851], ["C", "4i", 0.3936, 0, 0.2943], ["C", "8j", 0.0628, 0.145, 0.9236], ["C", "8j", 0.0626, 0.2127, 0.9242], ["C", "8j", 0.1412, 0.4407, 0.6564], ["C", "8j", 0.2123, 0.441, 0.561], ["H", "4g", 0, 0.0587, 0], ["H", "4i", 0.4488, 0, 0.2151], ["H", "8j", 0.1111, 0.1187, 0.8609], ["H", "8j", 0.1133, 0.3949, 0.6914], ["N", "4g", 0, 0.3741, 0], ["N", "4i", 0.1174, 0, 0.6559], ["Cl", "8j", 0.1399, 0.2553, 0.8301], ["Cl", "8j", 0.2443, 0.1318, 0.5113]], "relaxed_in": "r²SCAN+rVV10", "starting_structure": "a measured one from the Crystallography Open Database"}, "values": {"filled_shells": {"C 2p": {"electrons_per_atom": 2.7, "centre_eV": -4.68, "lower_mark_eV": -9.5, "upper_mark_eV": -0.8}, "H 1s": {"electrons_per_atom": 0.7, "centre_eV": -5.35, "lower_mark_eV": -9.4, "upper_mark_eV": -3.2}, "N 2p": {"electrons_per_atom": 3.5, "centre_eV": -2.97, "lower_mark_eV": -3.9, "upper_mark_eV": -1.4}, "Cl 3p": {"electrons_per_atom": 5.0, "centre_eV": -2.97, "lower_mark_eV": -6.2, "upper_mark_eV": -1.1}}, "shares_within_0.3_eV_of_the_valence_band_top_percent": {"C 2p": 68, "Cl 3p": 30, "N 2p": 1, "the rest": 1}, "shares_within_0.3_eV_of_the_conduction_band_bottom_percent": {"C 2p": 75, "N 2p": 18, "Cl 3p": 2, "the rest": 4}, "shares_of_the_highest_filled_state_percent": {"C 2p": 70, "Cl 3p": 29, "the rest": 1}, "shares_of_the_lowest_empty_state_percent": {"C 2p": 73, "N 2p": 19, "Cl 3p": 2, "the rest": 5}}, "ground_state": {"method": "r²SCAN+rVV10", "program": "our DFT code", "energy_above_hull_meV_per_atom": 321, "magnetic_order": "none"}, "notes_on_the_results": {"notes": ["The remaining notes are on the crystal's structure and ground state.", "Its volume ends 5% smaller than in the measured structure from which it began. The calculation leaves out thermal and zero-point expansion."]}, "run_times": {"this_property": ["Our DFT code, r²SCAN+rVV10 single point with density of states (52 atoms, 63 k-points, 375-point k-mesh for the density of states): 93 s on 16 vCPUs (AMD EPYC)."]}}